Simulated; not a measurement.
{"material": "amorphous SiO₂/largely crystalline HfO₂ with an oxide layer of 75% B and 25% Ba", "family": "dipole layers between amorphous silica and largely crystalline hafnia", "design": {"dopant": "B", "codopant": "Ba", "share": 25}, "added_cations_1e14_per_cm2": {"B": 5.44, "Ba": 1.81}, "method": "Learned potentials made this structure. NEP89 quenched the two films, and PET-MAD relaxed them, and then, with every mass set to 25 u, melted the middle of the stack at 5000 K, held it at 3200 K for 4.5 ps, cooled it to 1400 K in 9 ps and then to 100 K, and relaxed it. r²SCAN at 500 eV (PAW, Γ point, dipole correction) then relaxed it for up to 12 steps, towards 0.12 eV/Å. Atoms tagged 0 stayed where the potentials put them, and those tagged 2 moved as one body. The undoped stacks' and crystalline oxides' values were calculated beforehand in the DFT code, with the same PAW files. A threshold shift is the vacuum step of a blank, which is the same stack with a layer of HfO₂, less this stack's.", "check_against_measurements": "This method missed its check: for six elements, differences between mean shifts were 0.32 V off, where 0.25 was allowed and predicting no change gives 0.44. That supports a large change's direction, and not its size. The other quantities are unchecked. No measured shift was compared for B. No measured shift was compared for Ba.", "limits": "There is no silicon channel, gate metal or fixed charge, and the layer was put at the interface by hand. The potentials have no explicit long-range electrostatics. PET-MAD's energies favour large dipoles more than r²SCAN's do, so it probably exaggerates differences between layers. The slab's free faces can set its gap. The melt's height is fixed by an assumed volume for each oxide, which the added thickness mostly repeats.", "note": "This is one small glass. Its step scatters from glass to glass by 0.6 to 1.2 V, depending on the layer, so only the mean of many is a prediction. A state's shares are as the DFT code divides it among the atoms, and another division would give other shares.", "zero_of_the_shifts": "The blank only adds HfO₂ to HfO₂, which should shift nothing, yet its vacuum step lies 0.26 ± 0.05 V from that of the stack with no layer, for an unknown cause. So the zero of these shifts is unsure by about that much, and those from the blank were mostly more negative than the measured ones.", "threshold_shift_of_all_cells_V": {"mean": -0.662, "standard_error": 0.083, "cells": 128, "mean_from_the_stack_with_no_layer": -0.397}, "r2SCAN": {"vacuum_step_hafnia_less_silica_eV": -1.984, "slab_gap_eV": 4.254, "highest_filled_state_shares": {"Si": 0.0, "O": 0.93, "Hf": 0.04, "B": 0.01, "Ba": 0.01}, "lowest_empty_state_shares": {"Si": 0.0, "O": 0.4, "Hf": 0.6, "B": 0.0, "Ba": 0.0}, "threshold_shift_V": 0.511, "largest_force_left_eV_per_angstrom": 0.082, "dopants": {"B": {"effective_coordination_number": 2.46, "oxygen_bond_angstrom": 1.313, "share_of_its_oxygens_on_Si": 0.47, "share_of_its_oxygens_on_Hf": 0.33}, "Ba": {"effective_coordination_number": 5.1, "oxygen_bond_angstrom": 2.687, "share_of_its_oxygens_on_Si": 0.17, "share_of_its_oxygens_on_Hf": 0.67}}, "Si_O_Si_bridges": 43, "oxygens_on_one_Si": 10, "O_O_bonds": 0}, "structure_from_the_learned_potentials": {"cell_angstrom": [10.5, 10.5, 29.0], "elements": "Si Si O O O O O Si O O Si O O O Si O O O Si O O Si Si O O O O Si O O O O Si O Si O Si O Si O O O O O Si O Si Si Si O O Si Si O O O O O O Si O O O O O Si O Si Si O Si O O O O Hf O Hf Hf Hf O O O O O O Hf Hf Hf O O O Hf Hf Hf O O O O O Hf O O O O Hf Hf O O Hf O Hf O O O Hf Hf O O O Hf Hf O O Hf O Hf Hf O Hf O Hf O O O O O O O O O O O O O O O B B Ba B O O O B O B Ba O B O O O", "tags": "0001110101000000110010010001101100011110110111111000000001011011000101102221221221121121121221121121222211112222121212121211112221221111111122221111111111111111111", "positions_angstrom": [[7.484, 8.54, 6.229], [7.099, 0.85, 6.218], [1.597, 6.34, 5.887], [5.666, 0.563, 12.024], [5.34, 3.7, 12.057], [8.188, 10.472, 11.538], [4.735, 9.194, 8.896], [2.779, 8.98, 11.818], [6.748, 2.186, 5.351], [0.155, 0.514, 11.008], [2.865, 2.581, 6.354], [6.34, 3.605, 7.462], [8.898, 7.745, 6.276], [1.711, 3.65, 5.917], [1.023, 4.974, 6.528], [5.766, 0.5, 7.117], [3.846, 5.983, 11.996], [10.299, 5.449, 12.937], [5.43, 6.338, 5.992], [4.28, 2.982, 5.714], [7.304, 2.431, 11.007], [6.027, 9.98, 8.368], [9.657, 0.68, 8.048], [10.085, 3.012, 11.485], [5.428, 6.012, 7.608], [2.886, 7.628, 7.844], [1.308, 4.886, 8.13], [2.84, 5.273, 10.956], [1.993, 6.376, 10.109], [9.919, 5.189, 6.336], [6.607, 0.375, 9.55], [7.626, 4.892, 12.1], [6.574, 5.019, 8.244], [10.076, 2.051, 8.842], [5.82, 3.424, 5.921], [1.729, 2.394, 10.159], [6.933, 0.844, 11.039], [3.882, 2.185, 13.11], [4.458, 5.881, 13.503], [6.456, 7.503, 5.563], [4.128, 1.734, 10.366], [10.225, 5.265, 10.302], [7.07, 8.876, 7.777], [1.719, 8.178, 12.67], [6.706, 3.914, 11.204], [6.458, 4.674, 9.807], [0.16, 4.514, 11.703], [4.141, 1.116, 11.88], [9.491, 9.906, 10.716], [3.097, 2.569, 7.953], [2.08, 8.963, 5.758], [1.762, 10.338, 6.588], [2.645, 7.499, 6.239], [8.332, 1.097, 7.238], [2.472, 10.2, 8.032], [7.482, 9.965, 5.417], [10.321, 6.966, 8.287], [2.53, 8.869, 10.229], [4.007, 6.961, 5.55], [0.7, 5.945, 9.207], [2.971, 0.055, 12.166], [2.395, 1.121, 5.833], [9.334, 9.993, 9.097], [3.578, 4.266, 9.924], [0.201, 0.15, 6.917], [9.241, 6.435, 7.166], [7.943, 5.784, 7.857], [0.211, 1.996, 10.373], [3.154, 8.936, 8.765], [9.856, 8.45, 11.201], [3.147, 2.745, 9.54], [5.884, 4.93, 5.265], [5.631, 4.215, 21.719], [5.634, 7.716, 21.712], [8.159, 0.722, 21.913], [0.506, 7.732, 19.667], [8.156, 7.72, 21.91], [4.375, 0.715, 23.296], [5.372, 0.779, 19.595], [9.624, 4.218, 23.308], [2.905, 7.712, 21.903], [0.052, 2.348, 15.165], [4.377, 9.398, 19.094], [0.384, 0.728, 21.715], [1.623, 6.873, 15.434], [1.553, 6.012, 20.127], [4.376, 4.213, 23.302], [8.143, 9.666, 18.507], [10.28, 7.441, 12.842], [5.665, 2.467, 23.676], [6.549, 4.223, 17.995], [0.38, 4.216, 21.725], [9.625, 7.719, 23.297], [7.999, 5.785, 18.226], [0.496, 4.377, 19.4], [3.225, 2.461, 23.731], [1.745, 9.488, 20.012], [9.063, 3.954, 18.757], [0.416, 9.47, 23.659], [6.668, 0.684, 18.064], [1.793, 9.466, 22.192], [0.383, 7.714, 21.714], [2.909, 0.719, 21.906], [3.226, 9.463, 23.717], [9.186, 1.066, 18.634], [0.455, 0.65, 19.539], [5.308, 4.267, 19.61], [9.681, 6.385, 19.094], [8.475, 5.974, 23.73], [9.628, 0.72, 23.299], [5.636, 0.726, 21.717], [1.789, 2.466, 22.205], [4.432, 6.027, 19.255], [5.664, 9.467, 23.663], [4.36, 8.485, 12.096], [7.041, 5.968, 22.201], [2.715, 9.482, 17.865], [8.156, 4.219, 21.922], [1.342, 4.318, 17.748], [3.226, 5.968, 23.727], [5.548, 7.646, 19.592], [7.043, 9.47, 22.2], [1.165, 2.49, 20.028], [8.176, 7.044, 12.977], [10.35, 7.483, 16.295], [6.819, 2.43, 20.062], [4.374, 7.713, 23.291], [1.788, 5.963, 22.204], [8.478, 9.469, 23.728], [7.798, 2.498, 18.221], [0.415, 5.97, 23.675], [7.041, 2.47, 22.207], [8.827, 6.19, 16.463], [9.665, 9.328, 19.739], [1.166, 8.124, 17.81], [1.531, 0.557, 17.863], [6.859, 5.92, 20.082], [6.762, 9.488, 20.109], [3.269, 8.436, 16.244], [8.253, 2.517, 16.179], [8.477, 2.468, 23.735], [5.664, 5.967, 23.668], [0.417, 2.465, 23.678], [2.905, 4.215, 21.919], [4.368, 2.48, 19.291], [4.184, 4.331, 14.025], [6.95, 7.694, 18.14], [4.498, 3.39, 13.073], [2.866, 7.395, 15.437], [7.162, 8.202, 15.026], [9.41, 2.435, 15.638], [9.888, 8.265, 14.563], [9.068, 8.953, 16.958], [6.054, 6.189, 13.418], [4.909, 0.158, 16.026], [3.894, 6.876, 14.619], [5.403, 8.162, 11.391], [2.358, 2.779, 16.243], [5.81, 10.362, 15.231], [7.314, 6.062, 12.758], [6.429, 7.834, 10.812], [1.793, 4.408, 11.821], [3.975, 0.517, 16.828]]}, "structure_after_r2SCAN": {"cell_angstrom": [10.5, 10.5, 29.0], "elements": "Si Si O O O O O Si O O Si O O O Si O O O Si O O Si Si O O O O Si O O O O Si O Si O Si O Si O O O O O Si O Si Si Si O O Si Si O O O O O O Si O O O O O Si O Si Si O Si O O O O Hf O Hf Hf Hf O O O O O O Hf Hf Hf O O O Hf Hf Hf O O O O O Hf O O O O Hf Hf O O Hf O Hf O O O Hf Hf O O O Hf Hf O O Hf O Hf Hf O Hf O Hf O O O O O O O O O O O O O O O B B Ba B O O O B O B Ba O B O O O", "tags": "0001110101000000110010010001101100011110110111111000000001011011000101102221221221121121121221121121222211112222121212121211112221221111111122221111111111111111111", "positions_angstrom": [[7.484, 8.54, 6.229], [7.099, 0.85, 6.218], [1.597, 6.34, 5.887], [5.706, 0.63, 12.034], [5.419, 3.718, 12.062], [8.203, 10.474, 11.526], [4.735, 9.194, 8.896], [2.85, 8.997, 11.807], [6.748, 2.186, 5.351], [0.168, 0.556, 11.013], [2.865, 2.581, 6.354], [6.34, 3.605, 7.462], [8.898, 7.745, 6.276], [1.711, 3.65, 5.917], [1.023, 4.974, 6.528], [5.766, 0.5, 7.117], [3.9, 6.002, 11.993], [10.384, 5.472, 12.986], [5.43, 6.338, 5.992], [4.28, 2.982, 5.714], [7.366, 2.451, 10.982], [6.027, 9.98, 8.368], [9.657, 0.68, 8.048], [10.12, 3.055, 11.492], [5.428, 6.012, 7.608], [2.886, 7.628, 7.844], [1.308, 4.886, 8.13], [2.886, 5.295, 10.949], [2.038, 6.387, 10.091], [9.919, 5.189, 6.336], [6.6, 0.376, 9.556], [7.697, 4.932, 12.067], [6.574, 5.019, 8.244], [10.076, 2.051, 8.842], [5.82, 3.424, 5.921], [1.732, 2.447, 10.148], [6.963, 0.873, 11.029], [3.914, 2.253, 13.106], [4.546, 5.951, 13.488], [6.456, 7.503, 5.563], [4.121, 1.74, 10.373], [10.275, 5.317, 10.344], [7.07, 8.876, 7.777], [1.823, 8.159, 12.663], [6.77, 3.937, 11.194], [6.469, 4.681, 9.805], [0.214, 4.545, 11.734], [4.175, 1.154, 11.894], [9.525, 9.934, 10.717], [3.097, 2.569, 7.953], [2.08, 8.963, 5.758], [1.762, 10.338, 6.588], [2.645, 7.499, 6.239], [8.332, 1.097, 7.238], [2.472, 10.2, 8.032], [7.482, 9.965, 5.417], [10.321, 6.966, 8.287], [2.537, 8.904, 10.233], [4.007, 6.961, 5.55], [0.725, 5.96, 9.206], [3.041, 0.06, 12.216], [2.395, 1.121, 5.833], [9.345, 9.999, 9.104], [3.618, 4.275, 9.925], [0.201, 0.15, 6.917], [9.241, 6.435, 7.166], [7.943, 5.784, 7.857], [0.221, 2.034, 10.369], [3.154, 8.936, 8.765], [9.934, 8.489, 11.206], [3.159, 2.762, 9.536], [5.884, 4.93, 5.265], [5.875, 4.554, 21.656], [5.877, 8.055, 21.65], [8.402, 1.061, 21.85], [0.767, 8.069, 19.594], [8.4, 8.059, 21.847], [4.618, 1.054, 23.233], [5.624, 1.104, 19.537], [9.868, 4.557, 23.245], [3.148, 8.051, 21.84], [0.2, 2.665, 14.994], [4.622, 9.721, 19.013], [0.628, 1.067, 21.652], [1.781, 7.13, 15.451], [1.797, 6.345, 20.057], [4.62, 4.552, 23.239], [8.39, 10.005, 18.428], [10.36, 7.468, 12.828], [5.908, 2.806, 23.613], [6.794, 4.545, 17.942], [0.624, 4.555, 21.662], [9.868, 8.058, 23.234], [8.235, 6.102, 18.187], [0.755, 4.701, 19.319], [3.469, 2.8, 23.668], [2.002, 9.822, 19.943], [9.3, 4.292, 18.727], [0.66, 9.809, 23.596], [6.908, 1.027, 18.0], [2.037, 9.805, 22.129], [0.626, 8.053, 21.652], [3.152, 1.058, 21.843], [3.47, 9.802, 23.654], [9.441, 1.403, 18.56], [0.711, 0.982, 19.457], [5.562, 4.587, 19.554], [9.968, 6.744, 18.922], [8.719, 6.312, 23.667], [9.872, 1.058, 23.237], [5.879, 1.065, 21.654], [2.033, 2.805, 22.142], [4.693, 6.35, 19.202], [5.908, 9.806, 23.601], [4.446, 8.509, 11.998], [7.284, 6.307, 22.139], [2.963, 9.791, 17.762], [8.4, 4.558, 21.859], [1.56, 4.57, 17.659], [3.47, 6.307, 23.665], [5.788, 7.983, 19.528], [7.287, 9.809, 22.137], [1.417, 2.815, 19.969], [8.27, 7.074, 12.968], [10.513, 7.765, 16.267], [7.072, 2.763, 20.002], [4.617, 8.052, 23.229], [2.032, 6.302, 22.141], [8.721, 9.808, 23.665], [8.051, 2.831, 18.159], [0.659, 6.309, 23.613], [7.284, 2.808, 22.144], [8.967, 6.483, 16.389], [9.914, 9.66, 19.651], [1.382, 8.493, 17.732], [1.776, 0.871, 17.777], [7.115, 6.26, 20.029], [7.01, 9.833, 20.044], [3.514, 8.655, 16.173], [8.459, 2.862, 16.117], [8.72, 2.807, 23.673], [5.908, 6.306, 23.605], [0.66, 2.804, 23.616], [3.149, 4.554, 21.856], [4.622, 2.808, 19.245], [4.283, 4.397, 14.027], [7.185, 8.023, 18.086], [4.568, 3.443, 13.07], [3.048, 7.592, 15.422], [7.3, 8.323, 15.002], [9.581, 2.769, 15.514], [10.008, 8.407, 14.493], [9.273, 9.282, 16.867], [6.138, 6.25, 13.383], [5.161, 0.433, 15.928], [4.021, 6.966, 14.608], [5.466, 8.115, 11.3], [2.522, 3.032, 16.055], [6.088, 10.6, 15.178], [7.397, 6.1, 12.734], [6.481, 7.719, 10.746], [1.85, 4.437, 11.834], [4.194, 0.798, 16.688]]}, "run_times": ["melt and quench of 2 cells with the learned potential PET-MAD, 64 runs (163 atoms): 2,264 to 5,945 s each on 4 vCPUs (AMD EPYC, Intel Xeon).", "r²SCAN relaxation, 128 runs (163 atoms): 100 to 1,123 s each on 16 vCPUs (AMD EPYC, Intel Xeon).", "HSE06 single point, 4 runs (163 atoms): 363 to 443 s each on 16 vCPUs (AMD EPYC)."]}